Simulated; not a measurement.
{"series": "Exchange of hydroxide, oxide or water for C₂H₅NO₂, to give Hf(IV) with 1 × acetohydroxamate, at a net charge of q", "what_changes": "the net charge q, by protons", "about": "These values are gathered from the members' own records, and the series may have further members that aren't given here. A pair of members is compared in the methods that have both. The methods disagree on it if two put it in opposite orders, each by more than any stated margin, and it's otherwise too close to tell if one is within that margin. Signs are counted likewise. A percentage is null where the mean size is within the margin. Agreement between methods doesn't show that they're right.", "quantities": [{"quantity": "log₁₀ K of exchange, with 12 outer waters", "methods_and_checks": ["Single points in def2-TZVPD and SMD water, with any CCSD(T) in a local approximation (DLPNO) and near its basis limit, on B3LYP-D4's structures and vibrations of the lowest forms that a learned potential proposed, at 25 °C. Any CCSD(T) has ωB97M-V's outer waters. All methods share their arrangements, which scatter by about 6 kJ/mol a solute, so small differences between members may be chance. We found too few measured constants of this sort to check it. As a rough guide, this is the check of our binding constants. Against 553 binding constants that were measured, or follow from measured constants, ωB97M-V's values with 12 outer waters were 2.5 powers of ten off on average (50% of their mean size), with a mean error of +1.8."], "members": [{"member": "q = +2", "note": "[Hf(OH)₂(H₂O)₆]²⁺ + C₂H₅NO₂ ⇌ [Hf(C₂H₄NO₂)(OH)(H₂O)₄]²⁺ + 3 H₂O.", "ωB97M-V": 8.5, "PBE0-D3(BJ)": 10.9, "r²SCAN-D4": 8.8, "CCSD(T)": 10.6}, {"member": "q = 0", "note": "[Hf(OH)₄(H₂O)₂] + C₂H₅NO₂ ⇌ [Hf(C₂H₄NO₂)(OH)₃(H₂O)₂] + H₂O.", "ωB97M-V": 7.9, "PBE0-D3(BJ)": 7.4, "r²SCAN-D4": 8.8, "CCSD(T)": 8.1}, {"member": "q = −2", "note": "[Hf(OH)₆]²⁻ + C₂H₅NO₂ ⇌ [Hf(C₂H₃NO₂)(OH)₄]²⁻ + 2 H₂O. Its record lists a doubt.", "ωB97M-V": 5.1, "PBE0-D3(BJ)": 5.8, "r²SCAN-D4": 5.6, "CCSD(T)": 8.0}], "agreement": {"margin": 0.5, "all methods": {"on_each_member's_sign": {"agree": 3, "disagree": 0}, "on_each_pair's_order": {"agree": 1, "disagree": 0, "too_close_to_tell": 2}}, "PBE0-D3(BJ) against ωB97M-V": {"on_each_member's_sign": {"agree": 3, "disagree": 0}, "on_each_pair's_order": {"agree": 3, "disagree": 0}, "mean_difference": 0.867, "mean_absolute_difference_as_percent_of_the_mean_size": 16.7, "mean_absolute_difference_in_changes_between_members_as_percent_of_their_mean_size": 85.3}, "r²SCAN-D4 against ωB97M-V": {"on_each_member's_sign": {"agree": 3, "disagree": 0}, "on_each_pair's_order": {"agree": 2, "disagree": 0, "too_close_to_tell": 1}, "mean_difference": 0.567, "mean_absolute_difference_as_percent_of_the_mean_size": 7.9, "mean_absolute_difference_in_changes_between_members_as_percent_of_their_mean_size": 17.6}, "CCSD(T) against ωB97M-V": {"on_each_member's_sign": {"agree": 3, "disagree": 0}, "on_each_pair's_order": {"agree": 2, "disagree": 0, "too_close_to_tell": 1}, "mean_difference": 1.73, "mean_absolute_difference_as_percent_of_the_mean_size": 24.2, "mean_absolute_difference_in_changes_between_members_as_percent_of_their_mean_size": 79.4}}}, {"quantity": "log₁₀ K of exchange, with no outer waters", "methods_and_checks": ["Single points in def2-TZVPD and SMD water, with any CCSD(T) in a local approximation (DLPNO) and near its basis limit, on B3LYP-D4's structures and vibrations of the lowest forms that a learned potential proposed, at 25 °C. Each species' form was chosen by ωB97M-V, allowing for outer waters, and so needn't be its lowest without them, or in another method. We found too few measured constants of this sort to check it. As a rough guide, this is the check of our binding constants. Against 553 binding constants that were measured, or follow from measured constants, ωB97M-V's values with no outer waters were 9.3 powers of ten off on average (185% of their mean size), with a mean error of +9.3."], "members": [{"member": "q = +2", "note": "[Hf(OH)₂(H₂O)₆]²⁺ + C₂H₅NO₂ ⇌ [Hf(C₂H₄NO₂)(OH)(H₂O)₄]²⁺ + 3 H₂O.", "ωB97M-V": 12.2, "PBE0-D3(BJ)": 13.6, "r²SCAN-D4": 11.6, "LC-ωPBE-D3(BJ)": 14.0, "CCSD(T)": 14.3}, {"member": "q = 0", "note": "[Hf(OH)₄(H₂O)₂] + C₂H₅NO₂ ⇌ [Hf(C₂H₄NO₂)(OH)₃(H₂O)₂] + H₂O.", "ωB97M-V": 6.1, "PBE0-D3(BJ)": 5.2, "r²SCAN-D4": 6.2, "LC-ωPBE-D3(BJ)": 5.5, "CCSD(T)": 6.4}, {"member": "q = −2", "note": "[Hf(OH)₆]²⁻ + C₂H₅NO₂ ⇌ [Hf(C₂H₃NO₂)(OH)₄]²⁻ + 2 H₂O. Its record lists a doubt.", "ωB97M-V": 6.6, "PBE0-D3(BJ)": 6.3, "r²SCAN-D4": 6.3, "LC-ωPBE-D3(BJ)": 5.6, "CCSD(T)": 9.4}], "agreement": {"margin": 0.5, "all methods": {"on_each_member's_sign": {"agree": 3, "disagree": 0}, "on_each_pair's_order": {"agree": 2, "disagree": 0, "too_close_to_tell": 1}}, "PBE0-D3(BJ) against ωB97M-V": {"on_each_member's_sign": {"agree": 3, "disagree": 0}, "on_each_pair's_order": {"agree": 2, "disagree": 0, "too_close_to_tell": 1}, "mean_difference": 0.0667, "mean_absolute_difference_as_percent_of_the_mean_size": 10.4, "mean_absolute_difference_in_changes_between_members_as_percent_of_their_mean_size": 37.7}, "r²SCAN-D4 against ωB97M-V": {"on_each_member's_sign": {"agree": 3, "disagree": 0}, "on_each_pair's_order": {"agree": 2, "disagree": 0, "too_close_to_tell": 1}, "mean_difference": -0.267, "mean_absolute_difference_as_percent_of_the_mean_size": 4.0, "mean_absolute_difference_in_changes_between_members_as_percent_of_their_mean_size": 11.5}, "LC-ωPBE-D3(BJ) against ωB97M-V": {"on_each_member's_sign": {"agree": 3, "disagree": 0}, "on_each_pair's_order": {"agree": 2, "disagree": 0, "too_close_to_tell": 1}, "mean_difference": 0.0667, "mean_absolute_difference_as_percent_of_the_mean_size": 13.7, "mean_absolute_difference_in_changes_between_members_as_percent_of_their_mean_size": 45.9}, "CCSD(T) against ωB97M-V": {"on_each_member's_sign": {"agree": 3, "disagree": 0}, "on_each_pair's_order": {"agree": 2, "disagree": 0, "too_close_to_tell": 1}, "mean_difference": 1.73, "mean_absolute_difference_as_percent_of_the_mean_size": 20.9, "mean_absolute_difference_in_changes_between_members_as_percent_of_their_mean_size": 41.0}}}, {"quantity": "the product's shortest bond from the centre to that ligand, in Å", "methods_and_checks": ["B3LYP-D4 in C-PCM water, with no outer waters. Each species' form was chosen by ωB97M-V, allowing for outer waters, and so needn't be its lowest without them, or in another method."], "members": [{"member": "q = +2", "note": "In [Hf(C₂H₄NO₂)(OH)(H₂O)₄]²⁺.", "B3LYP-D4": 2.121}, {"member": "q = 0", "note": "In [Hf(C₂H₄NO₂)(OH)₃(H₂O)₂].", "B3LYP-D4": 2.208}, {"member": "q = −2", "note": "In [Hf(C₂H₃NO₂)(OH)₄]²⁻.", "B3LYP-D4": 2.122}]}]}